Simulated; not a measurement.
{"formula": "GeO2", "space_group": "P4_2/mnm", "property": "doping limits", "method": {"name": "r²SCAN supercells of the charged native defects, at one k-point, corrected for their size, and set against HSE06's band edges", "program": "VASP 6.6.1, with our DFT code for the band edges and the permittivity, and pydefect 0.10.1 for the correction", "known_error": "Where two crystals' limits differed by 0.75 eV or more, the one with the lower value had reached the higher measured carrier density in 26 of 26 p-type pairs, mostly against three oxides, and 36 of 47 n-type ones, and in wide gaps the limits can be too hopeful by 0.7 eV or more."}, "notes": ["The limits are from vacancies of Ge and O; interstitial Ge and O; the antisites O on Ge and Ge on O. Net charges are in brackets, with any spin. With its electrons paired, each is taken at its usual charges, or, if it has none, at growing charges of both signs, up to one that is too great for it, and beyond 4 only as far as its ions' full charges lead. Unpaired electrons are tried where one of those states has a level for them. A listed state needn't be the defect's stable one anywhere in the gap, and at a high charge may include carriers that the host traps beside it. The supercell has 96 atoms, and its images lie 10.5 Å apart. There, at one mean-value k-point, away from Γ, VASP relaxed 40 defect structures with PBEsol, and then, with r²SCAN, each defect's best at each charge that it held. A relaxation stops, often at its first step in the second functional, once it is predicted to gain under 4 meV more in the first or 8 meV in the second, and that gain is counted. One that runs out of steps may have up to 50 meV left. The size correction (after Kumagai and Oba) uses a static permittivity of 10.4 to 14.1 by axis.", "A limit is the Fermi level at which the first of these native defects costs nothing, and says nothing of whether a dopant dissolves or is shallow.", "The remaining notes are on the crystal's structure and ground state.", "The gap in r²SCAN is typically 20 to 30% too narrow, by our tests."], "structure": {"cell": {"a": 4.411, "c": 2.87}, "sites": [["Ge", "2a", 0, 0, 0], ["O", "4f", 0.306, 0.306, 0]], "relaxed_in": "r²SCAN", "starting_structure": "a calculated one from the Materials Project"}, "values": {"host_band_gap_eV": 3.73, "p_type_limit_above_valence_band_eV": 0.46, "n_type_limit_below_conduction_band_eV": null, "growth_for_these_limits": "the best for each doping"}, "ground_state": {"method": "r²SCAN", "program": "our DFT code", "energy_above_hull_meV_per_atom": 0, "magnetic_order": "none"}, "notes_on_the_results": {"notes": ["Aligned by the mean electrostatic potential, HSE06's valence-band top lies 0.93 eV below r²SCAN's, and its conduction-band bottom 0.32 eV above r²SCAN's, whose gap is 2.48 eV with the supercell's settings. The chemical potentials are bounded by the crystal's competing phases, calculated in our DFT code with r²SCAN at 0 K, and by O₂ at 1000 K and 1 bar, with free energies from CODATA and the NIST-JANAF tables. Any lower form of its own formula is ignored.", "p-type limit: 0.46 eV, counted from the valence-band top into the gap. With the Fermi level there, the O vacancy (2+) costs nothing. This is in the growth that favours p-type doping most, with chemical potentials, counted from the elements at 0 K, of −3.25 eV for Ge and −1.10 eV for O, in equilibrium with O₂ gas at 1000 K and 1 bar.", "In that growth, with the Fermi level at the valence-band top, the formation energies, in the order in which the donors would pin it, are −0.92 eV for the O vacancy (2+), −0.92 eV for interstitial Ge (4+), 1.49 eV for Ge on O (4+), 1.94 eV for interstitial Ge (3+, spin 1/2), 3.24 eV for Ge on O (3+, spin 1/2), 1.56 eV for the O vacancy (+, spin 1/2), 3.96 eV for interstitial Ge (2+), 5.52 eV for Ge on O (2+), 8.68 eV for Ge on O (+, spin 1/2) and 9.80 eV for O on Ge (+, spin 1/2). Around the O vacancy (2+), its 3 nearest Ge (at first 1.88 to 1.91 Å away) move about 0.25 Å outwards.", "n-type limit: not settled, since a calculation gave no energy for interstitial O (2−), which might pin first. The structures that did settle put it at −1.21 eV or more, counted from the conduction-band bottom into the gap. Only with the Fermi level at that value would the Ge vacancy (4−) cost nothing. This is with chemical potentials, counted from the elements at 0 K, of 0.00 eV for Ge and −2.73 eV for O, in equilibrium with elemental Ge.", "In that growth, with the Fermi level at the conduction-band bottom, the formation energies, in the order in which the acceptors would pin it, are 4.83 eV for the Ge vacancy (4−), 6.13 eV for the Ge vacancy (3−, spin 1/2), 10.99 eV for O on Ge (4−), 10.69 eV for O on Ge (3−, spin 1/2), 11.48 eV for O on Ge (2−) and 12.96 eV for O on Ge (−, spin 1/2). Where a defect costs more at a greater charge, by these energies it never takes that charge with the Fermi level in the gap. Around the Ge vacancy (4−), its 6 nearest O (at first 1.88 to 1.91 Å away) move about 0.1 Å outwards.", "HSE06 often falls short in a gap this wide. DD-RSH-CAM, a hybrid whose exact exchange follows the crystal's screening in r²SCAN, puts the band edges 5.1 eV apart, by our DFT code and without spin–orbit coupling. In oxides that is often 0.5 eV or more too wide. With its edges in place of HSE06's, the same defects would give a p-type limit of 1.54 eV. In our tests on four oxides and nitrides, published n-type limits lay within about 0.2 eV of DD-RSH-CAM's, and three p-type ones between the two hybrids'.", "O on Ge (2+), Ge on O (6+) and Ge on O (5+) are left out, since each doesn't hold that charge here, and takes electrons from the valence band or from distant atoms. O on Ge (6−), O on Ge (5−), Ge on O (2−) and Ge on O (−) are left out, since each doesn't hold that charge here, and gives electrons to the conduction band or to distant atoms. Whether a defect holds a charge was tested only in PBEsol or r²SCAN, so a state that is left out might be held with the Fermi level between r²SCAN's band edge and HSE06's. The p-type limit lies beyond r²SCAN's own band edge, so such a state could pin the Fermi level sooner.", "The remaining notes are on the crystal's structure and ground state.", "The crystal's relaxation began in space group Pnnm with 6 atoms in the primitive cell, and ended within 0.03 Å of the higher symmetry of space group P4_2/mnm."]}, "run_times": {"this_property": ["Our DFT code, r²SCAN single point (6 atoms, 160 k-points): 4 s on 4 vCPUs (AMD EPYC).", "Our DFT code, HSE06 single point (6 atoms, 200 k-points): 8 s on 16 vCPUs (AMD EPYC).", "Our DFT code, r²SCAN single point with band energies (6 atoms, 490 k-points, bands at 4 k-points): 6 s on 4 vCPUs (AMD EPYC).", "Our DFT code, r²SCAN DFPT Γ-point phonons, permittivity and Born charges with their ground state (6 atoms, 250 k-points, further k-points of its own for the field's response): 23 s on 4 vCPUs (AMD EPYC).", "pydefect, finite-size charge corrections, 55 runs: 2 to 4 s each on 4 vCPUs (AMD EPYC), summing to 2.3 min.", "Our DFT code, r²SCAN DFPT permittivity and Born charges with their ground state (6 atoms, 250 k-points, further k-points of its own for the field's response): 10 s on 4 vCPUs (AMD EPYC).", "Our DFT code, RPA@r²SCAN dielectric matrix at one q-point with its ground state (6 atoms, 8 k-points, 501 empty bands, 150 eV screening cutoff): 4 s on 4 vCPUs (AMD EPYC).", "Our DFT code, DD-RSH-CAM single point (6 atoms, 200 k-points): 9 s on 16 vCPUs (AMD EPYC).", "Its runs, timed or not, include those on the perfect crystal, and any on an element, but not those behind its hull of competing phases."]}}